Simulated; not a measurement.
{"formula": "TaO2Cl", "space_group": "Cmcm", "property": "orbital make-up of the electronic states", "method": {"name": "r²SCAN+rVV10, with Löwdin's projections of the states", "program": "our DFT code", "known_error": "In our tests on 61 crystals, our DFT code and VASP agreed within 0.05 eV on a centre and 1 point on a share nine times in ten, but another choice of orbitals often changes a share by 10 to 60% of itself, and typically moves a centre by 0.1 eV, or by 0.3 for an early metal's d and 0.7 for a metal's p."}, "notes": ["Our DFT code projects the states on free atoms' orbitals, made orthogonal by Löwdin's method, and our own script averages over energy, so counts and shares are approximate.", "A shell's centre is the mean energy of the middle 80% of its filled states, over all its element's atoms, and its marks are the means around their 10% and 90% points. Its count includes its share of the bonds, so a formally empty shell has one too.", "What a shell has below the lowest energy that is counted, as in the 2s bands of N, O and F, is left out, so its count can be short.", "Energies are from the valence-band top, and states are counted down to −12 eV. A shell may have gaps between its marks, so its centre is a mean and needn't be a level. Weight in a distant band can pull a mark far out, and the centre too.", "The shares of the highest filled and the lowest empty state are means over any states that are degenerate with them. Those within 0.3 eV can differ, since a flatter band nearby can outweigh that state.", "The rest of the states lies in shells that aren't named, such as most elements' outer s, or in no orbital, as between the atoms. Most metals' empty p shells aren't projected on, so their neighbours' counts and shares take in part of that weight.", "These states are calculated without spin–orbit coupling, which would split Ta 5d.", "The remaining notes are on the crystal's structure and ground state.", "The gap in r²SCAN+rVV10 is typically 20 to 30% too narrow, by our tests."], "structure": {"cell": {"a": 3.805, "b": 18.129, "c": 3.657}, "sites": [["Ta", "4c", 0, 0.0792, 0.25], ["O", "4c", 0, 0.5908, 0.25], ["O", "4c", 0, 0.9657, 0.25], ["Cl", "4c", 0, 0.8173, 0.25]], "relaxed_in": "r²SCAN+rVV10", "starting_structure": "a calculated one from the Open Quantum Materials Database"}, "values": {"filled_shells": {"Ta 5d": {"electrons_per_atom": 2.3, "centre_eV": -3.98, "lower_mark_eV": -6.2, "upper_mark_eV": -1.8}, "O 2p": {"electrons_per_atom": 4.8, "centre_eV": -3.11, "lower_mark_eV": -5.9, "upper_mark_eV": -0.9}, "Cl 3p": {"electrons_per_atom": 5.4, "centre_eV": -1.38, "lower_mark_eV": -3.2, "upper_mark_eV": -0.3}}, "shares_within_0.3_eV_of_the_valence_band_top_percent": {"Cl 3p": 80, "O 2p": 17, "Ta 5d": 1, "the rest": 1}, "shares_within_0.3_eV_of_the_conduction_band_bottom_percent": {"Ta 5d": 96, "O 2p": 3, "the rest": 1}, "shares_of_the_highest_filled_state_percent": {"Cl 3p": 84, "O 2p": 13, "Ta 5d": 2, "the rest": 1}, "shares_of_the_lowest_empty_state_percent": {"Ta 5d": 100}}, "ground_state": {"method": "r²SCAN+rVV10", "program": "our DFT code", "energy_above_hull_meV_per_atom": 9, "magnetic_order": "none"}, "run_times": {"this_property": ["Our DFT code, r²SCAN+rVV10 single point with density of states (8 atoms, 7×7×7 k-mesh, 15×15×15 k-mesh for the density of states): 20 s on 16 vCPUs (Intel Xeon)."]}}